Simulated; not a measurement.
{"formula": "MnInZrF7", "space_group": "Cmcm", "property": "Raman spectrum", "method": {"name": "harmonic modes at Γ, from force constants by displacements in r²SCAN+U", "program": "The DFT code, with our own scripts for the modes and their symmetries", "known_error": "In our tests on 11 magnets with a gap, ten of them with a U, half of 62 measured Raman lines were met within 1.2%, and nine in ten within 3.8%; none of those crystals had an imaginary mode at Γ."}, "notes": ["Only a few kinds of bond are examined in naming a mode's motion, so it may also stretch others.", "At third order the DFT code takes a magnet only in a GGA without a U, whose gap is usually far too narrow, and the response may then be several times too large.", "The magnetic order has less symmetry than the atoms, and the modes are averaged over its domains, so any splitting that it causes is left out.", "Scattering by magnons is left out.", "Wavevectors q are in the reciprocal axes of the conventional cell. After ≡ comes the shortest equivalent one.", "The remaining notes are on the crystal's structure and ground state.", "In our tests on five chlorides and bromides, the gap in r²SCAN with a U was up to 1.5 eV too narrow. We have tested no fluoride, whose gap may be several eV too narrow.", "r²SCAN+U can choose the wrong magnetic order, or give one to a crystal that really has none."], "caution": "Some of these results are doubtful; see the notes after them.", "structure": {"cell": {"a": 6.68, "b": 10.944, "c": 8.29}, "sites": [["Mn", "4c", 0, 0.3082, 0.25], ["In", "4a", 0, 0, 0], ["Zr", "4c", 0, 0.6904, 0.25], ["F", "4c", 0, 0.5042, 0.25], ["F", "8f", 0, 0.3003, 0.506], ["F", "8g", 0.1825, 0.848, 0.25], ["F", "8g", 0.1975, 0.141, 0.25]], "relaxed_in": "r²SCAN+U (U = 1.7 eV on Mn)", "starting_structure": "a calculated one from the Open Quantum Materials Database"}, "values": {"lines_allowed_by_symmetry": 27, "strongest_line_cm-1": null, "strongest_line_percent_of_area": null, "strongest_line_efficiency_1e-9_per_cm_per_sr": null, "total_efficiency_1e-9_per_cm_per_sr": null, "lines": [{"frequency_cm-1": 7, "symmetry": "B3g", "kinetic_energy_and_motion": "F 99%"}, {"frequency_cm-1": 41, "symmetry": "B2g", "kinetic_energy_and_motion": "F 100%"}, {"frequency_cm-1": 56, "symmetry": "B1g", "kinetic_energy_and_motion": "F 40%, Zr 37%, Mn 23%"}, {"frequency_cm-1": 71, "symmetry": "Ag", "kinetic_energy_and_motion": "F 46%, Zr 34%, Mn 20%"}, {"frequency_cm-1": 82, "symmetry": "B2g", "kinetic_energy_and_motion": "F 100%"}, {"frequency_cm-1": 96, "symmetry": "B3g", "kinetic_energy_and_motion": "F 65%, Zr 21%"}, {"frequency_cm-1": 106, "symmetry": "B3g", "kinetic_energy_and_motion": "F 55%, Zr 27%, Mn 18%"}, {"frequency_cm-1": 123, "symmetry": "B1g", "kinetic_energy_and_motion": "F 87%"}, {"frequency_cm-1": 135, "symmetry": "Ag", "kinetic_energy_and_motion": "F 88%"}, {"frequency_cm-1": 149, "symmetry": "B1g", "kinetic_energy_and_motion": "F 98%"}, {"frequency_cm-1": 180, "symmetry": "B3g", "kinetic_energy_and_motion": "F 70%, Mn 28%"}, {"frequency_cm-1": 204, "symmetry": "B3g", "kinetic_energy_and_motion": "F 95%"}, {"frequency_cm-1": 210, "symmetry": "Ag", "kinetic_energy_and_motion": "Mn 67%, F 20%; stretches Mn–F"}, {"frequency_cm-1": 228, "symmetry": "B2g", "kinetic_energy_and_motion": "F 100%"}, {"frequency_cm-1": 253, "symmetry": "B1g", "kinetic_energy_and_motion": "Mn 60%, F 35%; stretches Mn–F"}, {"frequency_cm-1": 294, "symmetry": "B1g", "kinetic_energy_and_motion": "F 73%, Zr 27%"}, {"frequency_cm-1": 302, "symmetry": "Ag", "kinetic_energy_and_motion": "F 72%, Zr 28%"}, {"frequency_cm-1": 321, "symmetry": "B3g", "kinetic_energy_and_motion": "F 43%, Mn 36%, Zr 21%; stretches Mn–F"}, {"frequency_cm-1": 334, "symmetry": "B1g", "kinetic_energy_and_motion": "F 98%; stretches Zr–F"}, {"frequency_cm-1": 366, "symmetry": "B1g", "kinetic_energy_and_motion": "F 91%; stretches Mn–F"}, {"frequency_cm-1": 374, "symmetry": "Ag", "kinetic_energy_and_motion": "F 100%"}, {"frequency_cm-1": 407, "symmetry": "Ag", "kinetic_energy_and_motion": "F 83%, Zr 17%; stretches Zr–F"}, {"frequency_cm-1": 420, "symmetry": "B1g", "kinetic_energy_and_motion": "F 79%, Zr 19%; stretches Zr–F"}, {"frequency_cm-1": 458, "symmetry": "Ag", "kinetic_energy_and_motion": "F 97%; stretches Zr–F and Mn–F"}, {"frequency_cm-1": 469, "symmetry": "Ag", "kinetic_energy_and_motion": "F 96%; stretches Zr–F and Mn–F"}, {"frequency_cm-1": 498, "symmetry": "B3g", "kinetic_energy_and_motion": "F 74%, Zr 26%; stretches Zr–F"}, {"frequency_cm-1": 585, "symmetry": "Ag", "kinetic_energy_and_motion": "F 100%; stretches Zr–F and Mn–F"}], "optical_modes_by_where_symmetry_allows_them": {"Raman": "9Ag + 8B1g + 3B2g + 7B3g", "infrared": "8B1u + 10B2u + 8B3u", "neither Raman nor infrared": "4Au"}}, "ground_state": {"method": "r²SCAN+U", "program": "dft", "energy_above_hull_meV_per_atom": 12, "magnetic_order": "antiferromagnetic", "kind_of_order_is_decided_in_this_method": false}, "notes_on_the_results": {"notes": ["The run for the Raman lines' strengths gave no result.", "An imaginary frequency means that in r²SCAN+U the crystal would distort along that vibration. Moving the atoms along the vibration at 58i cm⁻¹ would lower the space group to Cmc2_1.", "An imaginary mode, B1u at 58i cm⁻¹, isn't Raman-active, and so isn't among the lines.", "Its harmonic spectrum, by frozen waves, has a mode of 66i cm⁻¹ at the zone-boundary point q = (1, 0, 0) ≡ (0, 1, 0), so the crystal may distort at 0 K, and all of this is for the undistorted structure.", "The remaining notes are on the crystal's structure and ground state.", "The magnetic order is undecided, since the lowest states are too close to rank with confidence."]}, "run_times": {"this_property": ["r²SCAN+U finite-difference Γ-point phonons with their ground state (40 atoms, 24 k-points, spin-polarised): 62 min on 16 vCPUs (Intel Xeon).", "PBEsol single point (40 atoms, 24 k-points, spin-polarised): 6 s on 16 vCPUs (AMD EPYC).", "PBEsol DFPT Raman tensors and χ⁽²⁾ with their ground state, stopped by an error (40 atoms, 36 k-points, spin-polarised): 12 min on 16 vCPUs (AMD EPYC).", "Together these used 20 vCPU-hours."]}}